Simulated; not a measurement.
{"formula": "Ca2ZnIn", "space_group": "P4/mmm", "property": "optical response and colour of a metal", "method": {"name": "r²SCAN", "program": "dft", "known_error": "In our tests on 21 metals, its reflectance near 633 nm missed the measured one by 4 percentage points in the median, but by 19 to 28 in copper, TiN and AuAl₂, and in an earlier test by 38 in VN."}, "notes": ["The spectrum is that of independent particles, without local fields or spin–orbit coupling. The free electrons' damping isn't calculated, but taken as 0.1 eV. The transitions between bands are smeared by 0.1 eV, and their lifetimes, which would smooth peaks and dips, are left out.", "A reflectance is a flat surface's at normal incidence, and the colour is that of its mirror reflection in daylight. They and ε are means over polarisations. The film is free-standing and has that mean ε, and the sunlight is AM1.5G. The sphere is far smaller than the wavelength, and a value for a range is a mean over photon energy. The dip is the lowest clear local minimum from 390 to 750 nm, and its place is only rough.", "The lowest plasmon is taken as the first energy at which ε₁ rises through zero with an ε₂ under 2, or under 5 if that zero is sharp. The strongest peak of energy loss can lie far higher. Over 8 eV ε₁ often grazes zero, so the plasmon can be many eV wide, and another zero could have counted. Its energy hasn't been tested against measurement."], "values": {"unscreened_plasma_energy_of_free_electrons_eV": 5.64, "least_unscreened_plasma_energy_over_polarisations_eV": 4.4, "polarisation_of_plasmon_and_onset": "across c", "lowest_plasmon_eV": 11.5, "interband_onset_eV": null, "reflectance_percent": {"450 nm": 59, "550 nm": 51, "633 nm": 58, "650 nm": 58}, "permittivity_at_633_nm": {"ε1": -6.0, "ε2": 12}, "dip_in_reflectance": {"wavelength_nm": 550, "reflectance_percent": 51}, "interband_ε2": {"0.5 eV": 56, "0.75 eV": 31, "1 eV": 15, "1.25 eV": 10, "1.5 eV": 10, "2 eV": 11, "3 eV": 7.0, "5 eV": 4.5}, "plasmonic_quality_−ε1/ε2_at_633_nm": 0.51, "colour_CIELAB": {"L*": 79, "a*": 3, "b*": -5, "C*": 6}, "sunlight_absorbed_by_an_opaque_piece_percent": 33, "daylight_through_a_10_nm_film_percent": 35, "width_of_hyperbolic_range_eV": 0.0, "absorption_of_a_small_sphere_in_water_um2_per_um3": {"400 to 700 nm": 26, "700 to 1350 nm": 7.1}, "mean_interband_ε2_from_800_to_2500_nm": 22}, "structure": {"cell": {"a": 3.674, "c": 7.79}, "sites": [["Ca", "2g", 0, 0, 0.2327], ["Zn", "1c", 0.5, 0.5, 0], ["In", "1d", 0.5, 0.5, 0.5]], "relaxed_in": "r²SCAN", "starting_structure": "a calculated one from the Alexandria database"}, "ground_state": {"method": "r²SCAN", "program": "dft", "energy_above_hull_meV_per_atom": 30, "magnetic_order": "none"}, "notes_on_the_results": {"notes": ["The free electrons' plasma energy is 5.64 eV (6.2 across c and 4.4 along c). The plasmon is given for light polarised across c, where the crystal conducts best. With the transitions between bands, the lowest plasmon lies at 11.50 eV, where that polarisation's ε₁ rises through zero and ε₂, with the free electrons' part, is 0.21.", "Up to 8 eV, the mean ε₂ of the transitions between bands has local peaks of 5.5 at 4.8 eV and 2.8 at 7.4 eV. For light polarised across c, the ε₂ of the transitions between bands is already over 1 at 0.3 eV, the lowest energy that is looked at, so no onset is given. A clear window, in which it stays under 1 just above the plasmon, is looked for only where the plasmon lies under 5 eV.", "At 633 nm, depending on the polarisation, it reflects 57% across c and 59% along c, a contrast of 2 points.", "Between 0.5 and 5 eV, a small sphere of it in water absorbs with its most prominent peak at 4.14 eV, where its cross-section for each volume is 108 μm² per μm³ and ε is −2.0 + 3.3i for the polarisation that absorbs most. The sphere's plasmon needs ε₁ near −3.5 and a small ε₂.", "From 4.47 eV to 4.67 eV, ε₁ is negative for one polarisation and positive for another, and that is the widest of several such stretches. But to count as hyperbolic it has to be larger in size than ε₂ in both, and no such range is 0.05 eV wide. Within that stretch it comes nearest at 4.60 eV, where ε is −1.3 + 4.2i across c and 0.53 + 5.4i along c.", "The remaining notes are on the crystal's structure and ground state.", "The crystal's relaxation began in space group Pmmm with 4 atoms in the primitive cell, and ended within 0.03 Å of the higher symmetry of space group P4/mmm."]}, "run_times": {"this_property": ["r²SCAN single point with independent-particle optics (4 atoms, 576 k-points, 65 bands, k·p interpolation between the k-points): 42 s on 4 vCPUs (AMD EPYC)."]}}